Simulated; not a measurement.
{"formula": "Al", "space_group": "Fm-3m", "property": "relaxed structure and ground state", "method": {"name": "r²SCAN", "program": "VASP 6.6.1", "in_general": "The crystal is relaxed with density functional theory in VASP, a plane-wave PAW code, using r²SCAN, a meta-GGA functional, with spin. DFT starts from a learned potential's guess (PET-MAD or PET-OMat) where that lies near the starting structure, and from the starting structure too where the guess goes far. A few collinear magnetic orders are tried wherever a moment survives, and the relaxation keeps the starting symmetry unless such an order lowers it. All this is at 0 K, for perfectly ordered crystals, without zero-point energy, spin–orbit coupling, a Hubbard U or long-range dispersion forces. VASP gives the energies, forces and stresses, and our own optimiser moves the atoms and the cell, with the stress corrected for the finite cutoff."}, "values": {"volume_Å3_per_atom": 15.85, "density_g_per_cm3": 2.83, "formation_energy_eV_per_atom": 0.004, "cohesive_energy_eV_per_atom": 3.6, "band_gap_eV": 0.0, "magnetic_order": "none"}, "structure": {"cell": {"a": 3.987}, "sites": [["Al", "4a", 0, 0, 0]], "relaxed_in": "r²SCAN", "starting_structure": "a measured one from the Crystallography Open Database", "before_relaxation": {"space_group": "Fm-3m", "cell": {"a": 4.05}, "sites": [["Al", "4a", 0, 0, 0]]}}, "measured": ["Measured at 298 K: a = 4.050 Å (Straumanis, Journal of Applied Physics, 1949; COD 9012002). The relaxed volume is 4.6% smaller."], "notes_on_the_results": {"notes": ["Relaxed Al: space group Fm-3m, 1 atom in the primitive cell, 15.85 Å³ per atom, 2.83 g/cm³", "Neighbours: Al has 12 Al at 2.82 Å [cuboctahedron].", "Formation energy: 0.004 eV per atom, from fcc Al (space group Fm-3m).", "Magnetism: no moments survive from a start with parallel spins.", "Band gap (r²SCAN): none, so it is a metal. The density of states at the Fermi level, averaged over about 0.1 eV, is 0.38 per eV per atom."]}, "run_times": {"this_calculation": ["VASP, r²SCAN single point (1 atom, 7×7×7 k-mesh, spin-polarised, light settings): 9 s on 4 vCPUs (Intel Xeon).", "The learned potential PET-OMat, finite-difference Hessian to precondition DFT's relaxation, 2 runs (1 atom): 10 s each on 4 vCPUs (AMD EPYC).", "VASP, r²SCAN relaxation, 2 runs (1 atom, 2 steps): 13 s (14×14×14 k-mesh) and 25 s (19×19×19 k-mesh) on 4 vCPUs (Intel Xeon).", "VASP, r²SCAN single point with band energies (1 atom, 14×14×14 k-mesh, bands at 232 k-points): 21 s on 4 vCPUs (Intel Xeon).", "Together these used 5.9 vCPU-minutes."]}}